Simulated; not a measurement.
{"formula": "LaAg2CuF8", "space_group": "P-1", "property": "relaxed structure and formation energy", "method": {"name": "r²SCAN", "program": "dft", "known_error": "On oxides and halides in our tests, it missed measured formation enthalpies by 0.07 eV per atom and volumes by 1% on average. Its competing phases and elements may have used any of our builds. Put on one zero, their energies agreed within 0.13 meV per atom in nine of ten, but about one magnetic run in fifty ended in another state."}, "notes": ["A learned potential took the relaxation's first steps, and DFT finished it. No distortion of lower symmetry was looked for, except any that an order of spins or orbitals brings, so the crystal may be unstable against one.", "The hull is built from a list of measured and predicted phases of these elements, in the same method. Most of those were relaxed by a learned potential and then loosely by DFT, which in a few left the potential's cell as it was.", "In our tests the cohesive energies of 22 transition metals missed by 0.4 eV per atom on average, and a compound carries its elements' errors in proportion.", "The states at the Fermi level are averaged over about 0.1 eV.", "A label such as F1 counts that element's sites, in the structure's order.", "The formation energy is relative to fcc Ag, double hcp La, fcc Cu and F₂ molecules.", "Our list of phases has no other structure of this formula, so none was compared.", "Without a U, r²SCAN can turn an insulating oxide or halide with moments into a metal.", "r²SCAN can give a metal moments that are too large, or that the real one lacks, and can choose the wrong order."], "caution": "Some of these results are doubtful; see the notes after them.", "values": {"formation_energy_eV_per_atom": -2.42, "energy_above_hull_meV_per_atom": 82, "cohesive_energy_eV_per_atom": 4.14, "band_gap_eV": 0.0, "states_at_fermi_level_per_eV_per_atom": 0.39, "unenhanced_sommerfeld_coefficient_mJ_per_K2_per_mol_of_atoms": 0.93, "density_g_per_cm3": 5.44, "volume_Å3_per_atom": 14.5, "magnetic_order": "ferrimagnetic", "kind_of_order_is_decided_in_this_method": false, "net_moment_μB_per_formula_unit": 0.0, "dimensions_of_bonding": 3, "is_polar": false, "nearest_neighbours_Å": {"Cu–F": 1.85, "Ag–F": 2.2, "La–F": 2.38}, "neighbours": {"Ag": "6 F at 2.20 to 2.60 Å [2 more F at 2.95 to 3.02 Å]", "La": "8 F (4 at 2.38, 2 at 2.46 and 2 at 2.49 Å) [LaF₈ cube]", "Cu": "4 F (2 at 1.85 and 2 at 1.91 Å) [CuF₄ square]", "F1": "2 Ag at 2.30 and 2.32 Å and 1 La at 2.38 Å", "F2": "1 Cu at 1.85 Å, 1 La at 2.46 Å and 1 Ag at 2.60 Å", "F3": "1 Cu at 1.91 Å and 2 Ag at 2.20 and 2.51 Å", "F4": "1 Ag at 2.23 Å and 2 La at 2.38 and 2.49 Å"}, "shortest_distances_of_other_pairs_Å": {"Ag–Ag": 3.68, "Ag–Cu": 3.74, "Ag–La": 3.88}, "lowest_mixture_of_other_formulas": [{"formula": "Ag3CuF6", "space_group": "P2_1/c", "share_of_atoms": 0.417, "formation_energy_eV_per_atom": -1.444, "structure_is_from": "OQMD"}, {"formula": "LaF3", "space_group": "P-3c1", "share_of_atoms": 0.333, "formation_energy_eV_per_atom": -4.508, "structure_is_from": "the Materials Project"}, {"formula": "Ag3CuF8", "space_group": "R-3m", "share_of_atoms": 0.167, "formation_energy_eV_per_atom": -1.467, "structure_is_by_analogy": true}, {"formula": "CuF2", "space_group": "P2_1/c", "share_of_atoms": 0.083, "formation_energy_eV_per_atom": -1.833, "structure_is_from": "the Materials Project"}], "energy_above_that_mixture_meV_per_atom": 82}, "structure": {"cell": {"a": 4.09, "b": 5.287, "c": 8.056, "alpha": 88.76, "beta": 89.77, "gamma": 87.23}, "sites": [["Ag", "2i", 0.4669, 0.4899, 0.2727], ["La", "1a", 0, 0, 0], ["Cu", "1b", 0, 0, 0.5], ["F", "2i", 0.0407, 0.3531, 0.8143], ["F", "2i", 0.0481, 0.1367, 0.288], ["F", "2i", 0.3591, 0.7601, 0.4723], ["F", "2i", 0.4995, 0.7683, 0.9421]], "relaxed_in": "r²SCAN", "before_relaxation": {"source": "a calculated one from the Alexandria database", "space_group": "P-1", "cell": {"a": 4.121, "b": 5.452, "c": 8.169, "alpha": 88.12, "beta": 89.57, "gamma": 87.26}, "sites": [["Ag", "2i", 0.4725, 0.4879, 0.2719], ["La", "1a", 0, 0, 0], ["Cu", "1b", 0, 0, 0.5], ["F", "2i", 0.0398, 0.3446, 0.819], ["F", "2i", 0.0433, 0.1383, 0.2904], ["F", "2i", 0.3443, 0.7631, 0.4649], ["F", "2i", 0.4981, 0.7799, 0.9383]]}}, "notes_on_the_results": {"notes": ["Another order lies about as low in the rougher runs, and the net moment is small, so the kind of order isn't decided.", "Through its 6 F, Ag shares edges with 1 Ag and 1 La, and corners with 2 Ag (Ag–F–Ag 125°), 3 La and 3 Cu. Through its 8 F, La shares edges with 2 Ag and 2 La, and corners with 6 Ag and 2 Cu. Through its 4 F, Cu shares corners with 6 Ag and 2 La.", "Its Fermi level lies about 0.2 eV below a gap of about 1.2 eV, with 1 hole between them for every 12 atoms."]}, "run_times": {"relaxation_and_ground_state": ["The learned potential PET-MAD, first guess at the structure, which DFT may not use (12 atoms): 10 s on 4 vCPUs (Intel Xeon).", "r²SCAN single point, 2 runs (12 atoms): 16 s (140 k-points, light settings) and 21 s (48 k-points, spin-polarised) on 4 vCPUs (AMD EPYC).", "r²SCAN single point, 19 runs (spin-polarised): from 10 s (12 atoms, 160 k-points, light settings) to 50 s (24 atoms, 252 k-points) on 16 vCPUs (AMD EPYC), summing to 5.5 min.", "r²SCAN relaxation (12 atoms, 216 k-points, spin-polarised, 9 steps): 47 s on 16 vCPUs (AMD EPYC).", "r²SCAN single point with band energies, 2 runs (12 atoms, 504 k-points, spin-polarised): 37 s (bands at 44 k-points) and 41 s (bands at 564 k-points) on 16 vCPUs (AMD EPYC).", "Together these used 2.1 vCPU-hours."]}}